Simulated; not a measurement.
{"formula": "Sr2YBiO6", "space_group": "C2/m", "property": "relaxed structure and formation energy", "method": {"name": "r²SCAN", "program": "dft", "known_error": "On oxides and halides in our tests, it missed measured formation enthalpies by 0.07 eV per atom and volumes by 1% on average. Its competing phases and elements may have used any of our builds. Put on one zero, their energies agreed within 0.13 meV per atom in nine of ten, but about one magnetic run in fifty ended in another state."}, "notes": ["The values with spin–orbit coupling rest on a further run, with no atom moved. All the others leave it out. In our tests on four compounds of Pb, formation energies lay 0.12 eV per atom below measured enthalpies on average without the coupling, and 0.03 below with it.", "The hull is built from a list of measured and predicted phases of these elements, in the same method. Most of those were relaxed by a learned potential and then loosely by DFT, which in a few left the potential's cell as it was.", "In our tests the cohesive energies of 22 transition metals missed by 0.4 eV per atom on average, and a compound carries its elements' errors in proportion.", "Without spin–orbit coupling, which lowers free atoms of Tl, Pb, Bi and Po, the cohesive energy is too high.", "A label such as O1 counts that element's sites, in the structure's order.", "The gap in r²SCAN is typically 20 to 30% too narrow, by our tests."], "caution": "Some of these results are doubtful; see the notes after them.", "structure": {"cell": {"a": 10.239, "b": 5.957, "c": 5.975, "beta": 125.04}, "sites": [["Sr", "4i", 0.248, 0, 0.7317], ["Y", "2a", 0, 0, 0], ["Bi", "2d", 0, 0.5, 0.5], ["O", "4i", 0.2596, 0, 0.1621], ["O", "8j", 0.0553, 0.2552, 0.3148]], "relaxed_in": "r²SCAN", "before_relaxation": {"source": "a guess, made by putting other elements into a known structure and scaling its cell", "space_group": "C2/m", "cell": {"a": 10.338, "b": 5.991, "c": 6.023, "beta": 125.06}, "sites": [["Sr", "4i", 0.2486, 0, 0.741], ["Y", "2a", 0, 0, 0], ["Bi", "2d", 0, 0.5, 0.5], ["O", "4i", 0.2634, 0, 0.1917], ["O", "8j", 0.0398, 0.261, 0.303]]}}, "values": {"formation_energy_eV_per_atom": -2.657, "energy_above_hull_meV_per_atom": 13, "cohesive_energy_eV_per_atom": 5.36, "band_gap_eV": 2.68, "gap_is_direct": false, "least_direct_gap_eV": 2.72, "density_g_per_cm3": 6.34, "volume_Å3_per_atom": 14.92, "magnetic_order": "none", "formation_energy_with_spin_orbit_eV_per_atom": -2.61, "band_gap_with_spin_orbit_eV": 2.71, "least_direct_gap_with_spin_orbit_eV": 2.76, "dimensions_of_bonding": 3, "is_polar": false, "nearest_neighbours_Å": {"Bi–O": 2.1, "Y–O": 2.22, "Sr–O": 2.51}, "neighbours": {"Sr": "7 O (5 at 2.51 to 2.63 and 2 at 3.06 Å) [4 more O at 3.32 to 3.40 Å]", "Y": "6 O (4 at 2.22 and 2 at 2.25 Å) [YO₆ octahedron, angles 86 to 94°]", "Bi": "6 O at 2.10 Å [BiO₆ octahedron]", "O1": "1 Bi at 2.10 Å, 1 Y at 2.25 Å and 3 Sr (1 at 2.51 and 2 at 3.06 Å)", "O2": "1 Bi at 2.10 Å, 1 Y at 2.22 Å and 2 Sr at 2.60 and 2.63 Å"}, "shortest_distances_of_other_pairs_Å": {"Sr–Bi": 3.56, "Sr–Y": 3.58}, "lowest_mixture_of_other_formulas": [{"formula": "Sr4Bi2O9", "space_group": "P2_1/c", "share_of_atoms": 0.75, "formation_energy_eV_per_atom": -2.206, "structure_is_by_analogy": true}, {"formula": "Y2O3", "space_group": "Ia-3", "share_of_atoms": 0.25, "formation_energy_eV_per_atom": -3.871, "structure_is_from": "the Materials Project"}], "energy_above_that_mixture_meV_per_atom": -35}, "notes_on_the_results": {"notes": ["DFT reaches this structure both by itself and after a learned potential has taken the relaxation's first steps. No distortion of lower symmetry was looked for, except any that an order of spins or orbitals brings, so the crystal may be unstable against one.", "Through its 7 O, Sr shares edges with 4 Sr, 3 Y and 3 Bi, and corners with 2 Sr, 1 Y and 1 Bi. Through its 6 O, Y shares edges with 6 Sr, and corners with 2 Sr and 6 Bi. Through its 6 O, Bi shares edges with 6 Sr, and corners with 2 Sr and 6 Y.", "The formation energy is relative to fcc Sr (ferromagnetic in r²SCAN, unlike the real metal; the moments lower that metal by about 8 meV per Sr atom), hcp Y (ferromagnetic in r²SCAN, unlike the real metal; the moments lower that metal by about 40 meV per Y atom), rhombohedral Bi and O₂ molecules.", "The crystal lies 13 meV per atom above another structure of this formula, one built by analogy with a form of Sr₂DyBiO₆, in space group P2_1/c. That structure has a formation energy of −2.670 eV per atom and 14.8 Å³ per atom, and is listed with 20 atoms in its primitive cell. On its own mesh of k-points, that structure's gap is 2.8 eV in r²SCAN.", "No moments survive from a start with parallel spins.", "The band gap is indirect, from the zone-boundary point k = (0, 0, 0.5) to the zone-boundary point k = (1, 0, 0). The least direct gap lies at the zone-boundary point k = (1, 0, 0). Here k is in the reciprocal axes of the conventional cell."]}, "run_times": {"relaxation_and_ground_state": ["The learned potential PET-MAD, first guess at the structure, which DFT may not use (10 atoms): 12 s on 4 vCPUs (AMD EPYC).", "r²SCAN single point, 4 runs (10 atoms): from 7 s (48 k-points) to 22 s (294 k-points) on 4 vCPUs, summing to 46 s.", "r²SCAN relaxation, 2 runs (10 atoms, 5 steps): 7 s (48 k-points) and 12 s (4×4×4 k-mesh) on 4 vCPUs.", "r²SCAN single point with band energies, 2 runs (10 atoms, 4×4×4 k-mesh): 8 s (bands at 33 k-points) and 17 s (bands at 135 k-points) on 4 vCPUs.", "r²SCAN+SOC single point with band energies (10 atoms, 48 k-points, bands at 9 k-points): 4 s on 16 vCPUs (AMD EPYC).", "Together these used 7.9 vCPU-minutes."]}}